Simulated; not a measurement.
{"formula": "K8As2Te", "space_group": "Immm", "property": "Bader charges", "method": {"name": "r²SCAN+rVV10, with Bader's analysis of the density", "program": "our DFT code", "known_error": "In our tests on over 100 crystals, our DFT code's and VASP's mean charges of an element differed by 0.01 e in the median, and by about 0.3 e at most, in perchlorates, where our DFT code's match a calculation with all the electrons."}, "notes": ["A Bader charge is not an oxidation state: in a salt it's usually smaller, and in an alloy it also counts how the atoms share the space.", "Our own script averages the atoms' charges, and gives any maximum of the density on a bond between two like atoms of a non-metal or metalloid to those atoms.", "The values leave out spin–orbit coupling.", "The remaining notes are on the crystal's structure and ground state.", "Without spin–orbit coupling, a narrow gap in r²SCAN+rVV10 of a compound of Sb, Te, Hg or Tl can be too wide as well as too narrow."], "structure": {"cell": {"a": 5.545, "b": 8.307, "c": 16.807}, "sites": [["K", "4g", 0, 0.2954, 0], ["K", "4i", 0, 0, 0.1713], ["K", "8l", 0, 0.2267, 0.3398], ["As", "4j", 0.5, 0, 0.3186], ["Te", "2b", 0, 0.5, 0.5]], "relaxed_in": "r²SCAN+rVV10", "starting_structure": "a calculated one from the Alexandria database"}, "values": {"mean_charges_e": {"K": 0.71, "As": -2.07, "Te": -1.57}, "mean_basin_volumes_Å3": {"K": 24.5, "As": 61.0, "Te": 66.9}}, "ground_state": {"method": "r²SCAN+rVV10", "program": "our DFT code", "energy_above_hull_meV_per_atom": 2, "magnetic_order": "none"}, "run_times": {"this_property": ["Our DFT code, r²SCAN+rVV10 single point with Bader charges (11 atoms, 120 k-points): 49 s on 4 vCPUs (Intel Xeon)."]}}